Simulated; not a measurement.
{"formula": "SrIrAl11", "space_group": "C2/m", "property": "optical response and colour of a metal", "method": {"name": "r²SCAN", "program": "dft", "known_error": "In our tests on 21 metals, its reflectance near 633 nm missed the measured one by 4 percentage points in the median, but by 19 to 28 in copper, TiN and AuAl₂, and in an earlier test by 38 in VN."}, "notes": ["The spectrum is that of independent particles, without local fields or spin–orbit coupling. The free electrons' damping isn't calculated, but taken as 0.1 eV. The transitions between bands are smeared by 0.1 eV, and their lifetimes, which would smooth peaks and dips, are left out.", "A reflectance is a flat surface's at normal incidence, and the colour is that of its mirror reflection in daylight. They and ε are means over polarisations. The film is free-standing and has that mean ε, and the sunlight is AM1.5G. The sphere is far smaller than the wavelength, and a value for a range is a mean over photon energy.", "The lowest plasmon is taken as the first energy at which ε₁ rises through zero with an ε₂ under 2, or under 5 if that zero is sharp. The strongest peak of energy loss can lie far higher. Over 8 eV ε₁ often grazes zero, so the plasmon can be many eV wide, and another zero could have counted. Its energy hasn't been tested against measurement."], "values": {"unscreened_plasma_energy_of_free_electrons_eV": 5.65, "least_unscreened_plasma_energy_over_polarisations_eV": 4.29, "polarisation_of_plasmon_and_onset": "in the direction in which the crystal conducts best", "lowest_plasmon_eV": 15.59, "interband_onset_eV": null, "reflectance_percent": {"450 nm": 71, "550 nm": 72, "633 nm": 72, "650 nm": 73}, "permittivity_at_633_nm": {"ε1": -17, "ε2": 31}, "interband_ε2": {"0.5 eV": 128, "0.75 eV": 88, "1 eV": 65, "1.25 eV": 49, "1.5 eV": 41, "2 eV": 30, "3 eV": 16, "5 eV": 5.2}, "plasmonic_quality_−ε1/ε2_at_633_nm": 0.56, "colour_CIELAB": {"L*": 88, "a*": 0, "b*": 1, "C*": 1}, "sunlight_absorbed_by_an_opaque_piece_percent": 25, "daylight_through_a_10_nm_film_percent": 13, "width_of_hyperbolic_range_eV": 0.0, "absorption_of_a_small_sphere_in_water_um2_per_um3": {"400 to 700 nm": 8.9, "700 to 1350 nm": 2.5}, "mean_interband_ε2_from_800_to_2500_nm": 70}, "structure": {"cell": {"a": 5.205, "b": 12.768, "c": 7.215, "beta": 110.21}, "sites": [["Sr", "2a", 0, 0, 0], ["Ir", "2d", 0, 0.5, 0.5], ["Al", "2c", 0, 0, 0.5], ["Al", "4e", 0.25, 0.25, 0], ["Al", "8j", 0.1113, 0.3887, 0.2333], ["Al", "8j", 0.182, 0.1748, 0.36]], "relaxed_in": "r²SCAN", "starting_structure": "a calculated one from the Alexandria database"}, "ground_state": {"method": "r²SCAN", "program": "dft", "energy_above_hull_meV_per_atom": 65, "magnetic_order": "none"}, "notes_on_the_results": {"notes": ["The free electrons' plasma energy is 5.65 eV (6.9 at 37° from c, 5.5 at 17° from a and 4.3 along b). The plasmon is given for light polarised in the direction in which the crystal conducts best. With the transitions between bands, the lowest plasmon lies at 15.59 eV, where that polarisation's ε₁ rises through zero and ε₂, with the free electrons' part, is 0.24.", "For light polarised in the direction in which the crystal conducts best, the ε₂ of the transitions between bands is already over 1 at 0.3 eV, the lowest energy that is looked at, so no onset is given. A clear window, in which it stays under 1 just above the plasmon, is looked for only where the plasmon lies under 5 eV.", "At 633 nm, by axis, ε is −27 + 25i nearly perpendicular to the ab plane, −15 + 34i at 5° from a and −9.9 + 34i along b. Depending on the polarisation, the reflectance runs from 67 to 79%, a contrast of 11 points by the unrounded values.", "The absorption of a small sphere of it in water has no strong, clear peak between 0.5 and 5 eV, but rises to 69 μm² per μm³ by 5 eV. The sphere's plasmon needs ε₁ near −3.5 and a small ε₂."]}, "run_times": {"this_property": ["r²SCAN single point with independent-particle optics (13 atoms, 324 k-points, 110 bands, k·p interpolation between the k-points): 50 s on 16 vCPUs (AMD EPYC)."]}}